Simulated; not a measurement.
{"material": "perovskite CaTiO₃ with 2 interstitial H and 1 Ca vacancy in 8 formula units, in the lowest arrangement found, stress-free", "wanted": "its permittivity, soft modes and gap, as a capacitor's dielectric", "series": ["perovskite ATiO₃ with 2 interstitial H and 1 A vacancy in 8 formula units, in the lowest arrangement found, stress-free: A changes"], "method": "Plane-wave PAW DFT in VASP 6.6.1 (a patched build, r10), at 0 K and without spin, in a neutral periodic cell, Ca₇Ti₈H₂O₂₄. It has a cutoff of 600 eV, mostly the GW potentials, a correction for Pulay stress, and 8 k-points, moved a quarter of a step off Γ. The learned potential PET-MAD relaxed all 144 distinct arrangements of the added and missing atoms. It then searched for distortions from 222 shaken starts, and PBEsol relaxed its lowest 2 minima and went on from the lowest. The arrangements had two searches, of which the second and longer favoured symmetric ones, and replaced the first only if PBEsol put it 3 meV per formula unit lower. Each functional relaxed the atoms and the lattice itself, and went on downhill wherever a vibration at Γ was unstable, alone or with a strain, whose stiffness was taken from the learned potential. So only distortions with this cell's period were tried. Force constants are by central differences: along all 120 directions in PBEsol, and along the soft and polar ones (20 in r²SCAN+rVV10 and 23 in the LDA) in the others, with PBEsol's between the rest. Optical permittivities and Born charges are by perturbation theory, which VASP doesn't have for meta-GGAs. So each permittivity that is labelled r²SCAN+rVV10 has that functional's structure and forces, but PBEsol's optical part and Born charges on that structure. For fields of 1 MV/cm, the atoms are relaxed at fixed strain under the field's forces on their zero-field Born charges, with the symmetry that the field leaves. Gaps are on a finer mesh through Γ. A hybrid's is for the r²SCAN+rVV10 structure, as PBEsol's gap there plus the hybrid's change from it on a coarse mesh. The dielectric-dependent hybrid is PBE0 with its share of exact exchange set to 1 over PBEsol's mean optical permittivity there.", "definitions": "Permittivities are relative and at fixed strain, for one domain with classical ions at 0 K, and have no part from moving walls, hopping defects or carriers. a, b and c are the conventional axes of the ideal perovskite structure, as this cell deforms them. Where it shears them, values along a, b and c are along the three perpendicular directions that lie nearest to them. A mean is a third of the trace. A numerical range is for every force constant being 0.1 eV/Å² stiffer or softer, and a permittivity is given as over a value where a direction that carries a dipole is too flat to resolve. The permittivity between two fields is the change in electric displacement over the change in field, each applied to the relaxed cell. An axis's soft mode is the lowest transverse vibration that gives at least a tenth of the ions' permittivity along it, or else the one that gives most. Where several give about a tenth, a slight change in the forces can change which that is. A negative frequency is an imaginary one. A polar distortion is one that allows a polarisation which the ions on their ideal sites wouldn't, and may be only a dopant's off-centring. Shifts are from the nearest ideal sites, less the anions' mean shift. Their polarisation has no part from the electrons, and includes that of the atoms that move around a dopant or vacancy, which isn't ferroelectricity. Space groups hold within 0.012 Å, and coordinations are Hoppe's effective ones. A cell's framework is the bonds of the cations on Ti's sites, up to 1.3 times each one's mean length. The cell counts as its phase while it keeps most of the ideal framework's bonds, gains few others, and keeps roughly its shape, so it may be tilted, distorted, or rebuilt around a dopant.", "known_errors": ["Against measurements, where the first method is judged by marks that were set beforehand. In these checks alone, a cell with any polar distortion counts as having a 1/ε of 0, since none of the measured crystals is ferroelectric.", "1/ε of titanates and KTaO₃ at room temperature, in r²SCAN+rVV10, PBEsol and the LDA: 5 values are off by a mean 46%, 61% and 32%, or with signs −43%, −61% and −12% (mark 20%). That misses. Scored again afterwards, with each polar cell's own permittivity: 5 values are off by a mean 36%, 42% and 32%, or with signs −33%, −41% and −12%.", "1/ε of rutile, titanates and BaZrO₃ under 50 K, in r²SCAN+rVV10, PBEsol and the LDA: 6 values are off by a mean 32%, 49% and 31%, or with signs −27%, −49% and −2.7% (mark 20%). That misses.", "1/ε between undoped oxides or their axes, in r²SCAN+rVV10, PBEsol and the LDA: 20 changes are off by 23%, 24% and 26% of their mean size (mark 50%); the sign is right in 20, 20 and 20 of 20 (mark 80%). That passes. Scored again afterwards, with each polar cell's own permittivity: 20 changes are off by 24%, 26% and 26% of their mean size; the sign is right in 20, 19 and 20 of 20.", "1/ε with doping or alloying, in rutile, perovskites and MgO, where Al in rutile has only a sign, in r²SCAN+rVV10, PBEsol and the LDA: 7 changes are off by 132%, 122% and 136% of their mean size (mark 50%); the sign is right in 8, 5 and 7 of 10 (mark 80%). That misses. Scored again afterwards, with each polar cell's own permittivity: 7 changes are off by 62%, 72% and 63% of their mean size; the sign is right in 8, 6 and 7 of 10.", "Whether a crystal, alloy or strained film is ferroelectric when cold, in r²SCAN+rVV10, PBEsol and the LDA: it's right in 17, 15 and 17 of 19 (mark 80%). That passes.", "SrTiO₃'s permittivity between ±1 MV/cm at room temperature, from a fit that is probably extrapolated, and which of two directions in rutile a field lowers more, in r²SCAN+rVV10, PBEsol and the LDA: 1 value is off by 39%, 54% and 17%, or with signs 39%, 54% and 17% (mark 30%); the sign is right in 1, 1 and 1 of 1 (mark 100%). That misses.", "Undoped oxides' soft modes at room temperature, in r²SCAN+rVV10, PBEsol and the LDA: 11 values are off by a mean 17%, 27% and 15%, or with signs −14%, −27% and −9% (mark 15%). That misses.", "Undoped oxides' lattice constants at room temperature, in r²SCAN+rVV10, PBEsol and the LDA: 12 values are off by a mean 0.2%, 0.3% and 1.2%, or with signs −0.2%, −0.3% and −1.2% (mark 0.5%). That passes.", "Undoped oxides' optical permittivity, which for the first method is PBEsol's on its structure, in r²SCAN+rVV10, PBEsol and the LDA: 7 values are off by a mean 15%, 16% and 15%, or with signs 15%, 16% and 15% (mark 10%). That misses.", "Undoped oxides' gaps, mostly optical ones, in HSE06, the dielectric-dependent hybrid, r²SCAN+rVV10, PBEsol and the LDA: 18 values are off by a mean 8%, 6%, 29%, 42% and 40%, or with signs −2.6%, 3.0%, −29%, −42% and −40% (mark 10%); 11 changes are off by 38%, 20%, 38%, 48% and 43% of their mean size (mark 50%); the sign is right in 10, 11, 10, 9 and 10 of 11 (mark 80%). That passes.", "Undoped CaTiO₃'s permittivity in r²SCAN+rVV10 is about 290 to 590 along its axes, against a measured 170 at room temperature (quoted by Železný and others).", "A ferroelectric cell's permittivity is that of one frozen domain. So a dopant or strain that makes it more polar can lower it here, and yet raise it at room temperature, by bringing the Curie point nearer. No such permittivity has a check against measurements.", "A finer k-mesh moved a soft mode's force constant by up to 0.1 eV/Å² in rutile, anatase and SrTiO₃, which is about 3% of a permittivity of 100, and 30% of one of 1,000. Equivalent axes can differ by as much. Four cases were repeated whole on finer meshes, which moved their gaps by under 1%.", "In the first 63 repeats in Quantum ESPRESSO, with other potentials, PBEsol's 1/ε differed by a median 3%. Soft crystals differed more: KTaO₃'s permittivity was about 330 here and 2,500 there, and BaO's 109 and 75.", "A doped cell is one arrangement, and not an average over them. So the arrangement, and the cell's shape, can decide the sign of a change, and of a trend with the share.", "The learned potential slightly favours polar forms. Of the first 135 cells that were searched again from another seed, two ended lower, by 1 and 4 meV per formula unit. "], "doubts": ["Some of these results are doubtful; see the notes after them."], "static_permittivity_along_a_b_c": {"r²SCAN+rVV10": [138, 82.5, 39.0], "PBEsol": [163, 92.1, 41.1], "LDA": [139, 77.3, 46.4]}, "mean_static_permittivity": {"r²SCAN+rVV10": 86.5, "PBEsol": 98.7, "LDA": 87.7}, "principal_static_permittivities": {"r²SCAN+rVV10": [37.7, 81.9, 140], "PBEsol": [39.7, 91.2, 165], "LDA": [44.8, 77.8, 140]}, "optical_permittivity_along_a_b_c": {"PBEsol on the r²SCAN+rVV10 structure": [6.01, 5.84, 5.64], "PBEsol": [6.0, 5.85, 5.65], "LDA": [6.12, 5.98, 5.82]}, "along a (the most polarisable axis in PBEsol)": {"static_permittivity's_numerical_range": {"r²SCAN+rVV10": [130, 147], "PBEsol": [151, 179], "LDA": [131, 149]}, "permittivity_between_fields_of_±1_MV_per_cm": {"r²SCAN+rVV10": 152, "PBEsol": 174, "LDA": 134}, "polarisation_gained_in_each_field_uC_per_cm2": {"r²SCAN+rVV10": [16.93, 9.76], "PBEsol": [19.96, 10.73], "LDA": [14.1, 9.41]}, "energy_stored_in_each_field_J_per_cm3": {"r²SCAN+rVV10": [7.79, 4.33], "PBEsol": [8.95, 4.55], "LDA": [6.8, 4.28]}}, "soft_mode_along_a_b_c_per_cm": {"r²SCAN+rVV10": [99, 117, 223], "PBEsol": [85, 108, 215], "LDA": [103, 129, 224]}, "its_share_of_the_ions'_permittivity": {"r²SCAN+rVV10": [0.28, 0.14, 0.13], "PBEsol": [0.42, 0.21, 0.15], "LDA": [0.35, 0.18, 0.12]}, "the_cell's_lowest_and_highest_optical_vibration_per_cm": {"PBEsol": [85, 3568]}, "gap_eV": {"r²SCAN+rVV10": 2.86, "PBEsol": 2.48, "LDA": 2.47, "HSE06": 4.04, "dielectric-dependent hybrid": 4.05}, "dielectric-dependent_hybrid's_share_of_exact_exchange": 0.171, "space_group": {"r²SCAN+rVV10": "P1, with a polar distortion", "PBEsol": "P1, with a polar distortion", "LDA": "P1, with a polar distortion"}, "a_b_c_A": {"r²SCAN+rVV10": [3.803, 3.805, 3.831], "PBEsol": [3.803, 3.796, 3.825], "LDA": [3.771, 3.754, 3.773]}, "angles_deg": {"r²SCAN+rVV10": [89.9, 90.8, 90.0], "PBEsol": [89.9, 91.0, 90.0], "LDA": [89.9, 91.0, 90.0]}, "volume_per_formula_unit_A3": {"r²SCAN+rVV10": 55.43, "PBEsol": 55.22, "LDA": 53.42}, "mean_polar_shift_of_Ti_along_a_b_c_A": {"r²SCAN+rVV10": [-0.028, 0.039, 0.1], "PBEsol": [-0.031, 0.039, 0.101], "LDA": [-0.023, 0.029, 0.084]}, "polarisation_of_the_ions'_shifts_by_formal_charges_uC_per_cm2": {"r²SCAN+rVV10": 16.9, "PBEsol": 17.1, "LDA": 14.3}, "mean_angle_at_the_anions_that_join_octahedra_deg": {"r²SCAN+rVV10": 152.8, "PBEsol": 152.3, "LDA": 151.6}, "what_explains_them_in_r²SCAN+rVV10": {"by_element": {"Ca": {"mean_bond_A": 2.453, "shortest_bond_A": 2.299, "coordination": 7.6, "largest_shift_A": 0.37, "mean_PBEsol_born_charge_along_a_b_c_e": [2.41, 2.43, 2.49]}, "Ti": {"mean_bond_A": 1.941, "shortest_bond_A": 1.832, "coordination": 5.6, "largest_shift_A": 0.18, "mean_PBEsol_born_charge_along_a_b_c_e": [6.72, 6.47, 6.08]}, "O": {"largest_shift_A": 0.58, "mean_PBEsol_born_charge_along_a_b_c_e": [-2.98, -2.91, -2.79]}, "H": {"mean_bond_A": 0.969, "shortest_bond_A": 0.968, "coordination": 1.0, "largest_shift_A": 0.95, "mean_PBEsol_born_charge_along_a_b_c_e": [0.4, 0.5, 0.4]}}, "framework's_bonds": {"ideal": 48, "lost": 0, "new": 0}, "valence_edge": {"over_the_mean_potential_at_the_oxygen_cores_eV": 122.13, "elements'_shares": {"O": 0.95}}, "conduction_edge": {"over_the_mean_potential_at_the_oxygen_cores_eV": 124.98, "elements'_shares": {"Ti": 0.94}}}, "changes": {"from": "perovskite CaTiO₃, stress-free", "1000 over the mean static permittivity": {"r²SCAN+rVV10": 9.6, "PBEsol": 9.9, "LDA": 6.2, "methods_agree_on_the_sign": "yes", "note": "In PBEsol this change is only an estimate, since a direction in the cell that it's compared with is too flat to resolve. With a force constant of 0.02 eV/Å² there, 1000 over that cell's permittivity is 0.2, but it could be from 0 to 0.9."}, "the permittivity between fields of ±1 MV/cm along the most polarisable axis": {"r²SCAN+rVV10": -39.0, "PBEsol": -34.0, "LDA": -15.0, "methods_agree_on_the_sign": "yes"}, "the gap, in eV": {"r²SCAN+rVV10": 0.02, "PBEsol": 0.05, "LDA": 0.05, "HSE06": 0.07, "dielectric-dependent hybrid": 0.19, "methods_agree_on_the_sign": "too close to tell"}}, "r²SCAN+rVV10_structure": {"cell_A": [[7.605, -0.003, -0.057], [-0.003, 7.609, 0.006], [-0.057, 0.006, 7.663]], "fractional_positions": {"Ca": "0.9838 0.0083 0.0396; 0.9784 0.0053 0.5079; 0.0160 0.4946 0.9825; 0.0187 0.5002 0.4814; 0.4769 0.0065 0.0240; 0.4824 0.0036 0.5283; 0.5258 0.5009 0.9917", "Ti": "0.2569 0.2580 0.2634; 0.2542 0.2580 0.7580; 0.2469 0.7524 0.2423; 0.2420 0.7577 0.7596; 0.7417 0.2554 0.2653; 0.7553 0.2420 0.7576; 0.7365 0.7514 0.2647; 0.7487 0.7608 0.7610", "O": "0.2111 0.2055 0.9937; 0.0003 0.2195 0.2825; 0.2892 0.9977 0.2869; 0.2859 0.2922 0.4987; 0.9991 0.2936 0.7084; 0.2210 0.9935 0.6930; 0.2051 0.7960 0.9989; 0.0048 0.7835 0.2921; 0.2112 0.5023 0.2143; 0.3015 0.6922 0.5011; 0.0026 0.7063 0.7067; 0.2798 0.5003 0.8061; 0.7846 0.2974 0.9904; 0.4998 0.2738 0.1969; 0.7289 0.9998 0.1993; 0.7186 0.1994 0.4982; 0.5021 0.2030 0.7841; 0.8082 0.0004 0.7841; 0.7902 0.7017 0.9910; 0.4991 0.7273 0.1955; 0.7757 0.5013 0.2911; 0.7164 0.8021 0.4987; 0.5031 0.7959 0.7912; 0.6938 0.5005 0.7004", "H": "0.3710 0.5854 0.5033; 0.6328 0.4969 0.5887"}}, "notes_on_the_results": {"doubts": ["In r²SCAN+rVV10 and PBEsol a field of 1 MV/cm seems to switch the cell to another polarisation or form, which may even lie slightly lower, so the permittivity between the fields includes that jump, and may not be reversible.", "In r²SCAN+rVV10, PBEsol and the LDA the cell is polar, so its permittivity may be a frozen ferroelectric's, and far from that at room temperature."]}, "run_times": ["a search with the learned potential PET-MAD (41 atoms): 517 s on 16 vCPUs (Intel Xeon).", "a search with the learned potential PET-MAD (41 atoms): 559 s on 32 vCPUs (AMD EPYC).", "PBEsol relaxation in VASP, 3 runs (41 atoms): 173 to 470 s each on 32 vCPUs (AMD EPYC).", "PBEsol forces on displaced atoms in VASP, 15 runs (41 atoms): 1,092 to 2,833 s each on 32 vCPUs (AMD EPYC, Intel Xeon).", "r²SCAN+rVV10 relaxation in VASP (41 atoms): 1,273 s on 32 vCPUs (AMD EPYC).", "PBEsol permittivity and Born charges by perturbation theory in VASP, 2 runs (41 atoms): 1,156 to 1,280 s each on 32 vCPUs (AMD EPYC).", "r²SCAN+rVV10 forces on displaced atoms in VASP, 8 runs (41 atoms): 860 to 1,633 s each on 32 vCPUs (AMD EPYC, Intel Xeon).", "r²SCAN+rVV10 relaxation under constant forces in VASP, 4 runs (41 atoms): 1,225 to 1,842 s each on 32 vCPUs (AMD EPYC).", "r²SCAN+rVV10 levels on a fine mesh in VASP (41 atoms): 615 s on 32 vCPUs (AMD EPYC).", "PBEsol relaxation under constant forces in VASP, 3 runs (41 atoms): 321 to 1,321 s each on 32 vCPUs (AMD EPYC).", "PBEsol levels on a fine mesh in VASP, 2 runs (41 atoms): 451 to 1,485 s each on 32 vCPUs (AMD EPYC).", "LDA relaxation in VASP (41 atoms): 428 s on 32 vCPUs (AMD EPYC).", "LDA forces on displaced atoms in VASP, 4 runs (41 atoms): 940 to 1,405 s each on 32 vCPUs (AMD EPYC).", "LDA permittivity and Born charges by perturbation theory in VASP (41 atoms): 1,287 s on 32 vCPUs (AMD EPYC).", "LDA relaxation under constant forces in VASP, 2 runs (41 atoms): 394 to 443 s each on 32 vCPUs (AMD EPYC).", "LDA levels on a fine mesh in VASP (41 atoms): 497 s on 32 vCPUs (AMD EPYC).", "HSE06 single point in VASP (41 atoms): 1,079 s on 32 vCPUs (AMD EPYC).", "dielectric-dependent hybrid single point in VASP (41 atoms): 828 s on 32 vCPUs (AMD EPYC)."]}